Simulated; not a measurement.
{"formula": "Ba3BiRu2O9", "space_group": "C2/c", "property": "magnetic ground state among collinear orders", "method": {"name": "r²SCAN", "program": "dft", "known_error": "On insulators without a U in our tests, it told rightly whether a magnet has a net moment or is an antiferromagnet in 124 of 135, missed measured ordered moments by 0.4 μB on average, and gave an order to 9 of 22 that really have none. Its competing phases and elements may have used one too. Put on one zero, their energies agreed within 0.13 meV per atom in nine of ten, but about one magnetic run in fifty ended in another state."}, "notes": ["The moments are spins alone, and a site's is that within a sphere whose radius is about 0.4 of its atom's shortest bond. That holds only a third to three quarters of a 4d or 5d ion's spin.", "A label such as O1 counts that element's sites, in the structure's order.", "The values with spin–orbit coupling rest on a further run, with no atom moved and the spins started along c. All the others leave it out.", "The ground state's band edges weren't searched for again with spin–orbit coupling, so its gap with that may be too wide. The ground state's two gaps alone don't show whether spin–orbit coupling has inverted the bands.", "The magnetic orders were compared without spin–orbit coupling, which is strong on Ru, and can change which is lowest."], "caution": "Some of these results are doubtful; see the notes after them.", "values": {"magnetic_order": "antiferromagnetic", "kind_of_order_is_decided_in_this_method": true, "net_moment_μB_per_formula_unit": 0.0, "site_moments_μB": {"Ru": [1.38, -1.38], "O1": [0.09, -0.09], "O2": [0.12, -0.12], "O3": [0.12, -0.12], "O4": [0.1, -0.1], "O5": [0.11, -0.11]}, "with_spin_orbit": {"sizes_of_spin_moments_μB": {"Ru": 1.38}}, "without_it_on_the_same_k_points": {"sizes_of_spin_moments_μB": {"Ru": 1.38}}, "list_of_orders": [{"order": "the ground state's order (spins opposed in none of the Ru–Ru pairs at 2.56 Å, all at 5.90 Å, all at 5.93 Å and 1/7 at 5.96 Å)", "energy_meV_per_magnetic_atom": -9.6}, {"order": "spins opposed in none of the Ru–Ru pairs at 2.56 Å, none at 5.90 Å, half at 5.93 Å and 5/7 at 5.96 Å", "energy_meV_per_magnetic_atom": -9.1}, {"order": "spins opposed in none of the Ru–Ru pairs at 2.56 Å, all at 5.90 Å, none at 5.93 Å and 5/7 at 5.96 Å", "energy_meV_per_magnetic_atom": -7.7}, {"order": "spins opposed in none of the Ru–Ru pairs at 2.56 Å, none at 5.90 Å, all at 5.93 Å and 4/7 at 5.96 Å", "energy_meV_per_magnetic_atom": -7.1}, {"order": "parallel spins", "energy_meV_per_magnetic_atom": 0}, {"order": "spins opposed in all of the Ru–Ru pairs at 2.56 Å, none at 5.90 Å, all at 5.93 Å and 4/7 at 5.96 Å", "energy_meV_per_magnetic_atom": 108}]}, "structure": {"cell": {"a": 5.962, "b": 10.307, "c": 14.76, "beta": 90.95}, "sites": [["Ba", "4e", 0, 0.002, 0.25], ["Ba", "8f", 0.0045, 0.334, 0.6016], ["Bi", "4a", 0, 0, 0], ["Ru", "8f", 0.0106, 0.3332, 0.1635], ["O", "4e", 0, 0.4891, 0.25], ["O", "8f", 0.0276, 0.1742, 0.0945], ["O", "8f", 0.2079, 0.4101, 0.4188], ["O", "8f", 0.2323, 0.2569, 0.2572], ["O", "8f", 0.2393, 0.0903, 0.8993]], "relaxed_in": "r²SCAN", "starting_structure": "a measured one from the Crystallography Open Database"}, "ground_state": {"method": "r²SCAN", "program": "dft", "energy_above_hull_meV_per_atom": 6}, "notes_on_the_results": {"notes": ["By their coarse meshes of k-points, the list's energies can be several meV off.", "Spins are parallel out to 2.56 Å, and opposed in all of the Ru–Ru pairs at 5.90 Å and in all at 5.93 Å. The spins form alternating (110) layers, 1.7 to 3.4 Å apart.", "This is the lowest state found from 13 collinear starts. The list's distances and energies, per Ru, are from rougher runs with fewer k-points, on the structure relaxed from parallel spins. With the full k-points, and relaxed only where that promised a gain, this state lies 9.6 meV per Ru below parallel spins. Relaxing this order promised next to no gain, so its structure is the one to which the parallel start relaxed. The list leaves out further states, from −6.7 up.", "Without a U, the gap in r²SCAN of a compound with moments on an open d shell can be several times too narrow."]}}